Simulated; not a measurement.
{"formula": "Mg12Zn2In5", "space_group": "C2/m", "property": "orbital make-up of the electronic states", "method": {"name": "r²SCAN, with Löwdin's projections of the states", "program": "our DFT code", "known_error": "In our tests on 61 crystals, our DFT code and VASP agreed within 0.05 eV on a centre and 1 point on a share nine times in ten, but another choice of orbitals often changes a share by 10 to 60% of itself, and typically moves a centre by 0.1 eV, or by 0.3 for an early metal's d and 0.7 for a metal's p."}, "notes": ["Our DFT code projects the states on free atoms' orbitals, made orthogonal by Löwdin's method, and our own script averages over energy, so counts and shares are approximate.", "A shell's centre is the mean energy of the middle 80% of its filled states, over all its element's atoms, and its marks are the means around their 10% and 90% points. Its count includes its share of the bonds, so a formally empty shell has one too.", "In our tests against measurement (in arXiv:1505.05245 and arXiv:2007.11150), r²SCAN put the d states of Zn and Cd 1.6 to 3.2 eV too high.", "Energies are from the Fermi level, and states are counted down to −17 eV. A shell may have gaps between its marks, so its centre is a mean and needn't be a level. Weight in a distant band can pull a mark far out, and the centre too.", "Densities of states are of both spins, and are converged to about 5%, except beside narrow peaks and in dips. Those at the Fermi level are averaged over about 0.1 eV, so beside a steep edge they take in its tail.", "These states are calculated without spin–orbit coupling, which would split In 5p."], "caution": "Some of these results are doubtful; see the notes after them.", "structure": {"cell": {"a": 12.596, "b": 8.909, "c": 7.544, "beta": 90.89}, "sites": [["Mg", "4i", 0.0965, 0, 0.1137], ["Mg", "4i", 0.4461, 0, 0.2728], ["Mg", "8j", 0.1104, 0.2844, 0.3733], ["Mg", "8j", 0.1497, 0.1853, 0.7673], ["Zn", "4g", 0, 0.2845, 0], ["In", "2c", 0, 0, 0.5], ["In", "4i", 0.2398, 0, 0.43], ["In", "4i", 0.3287, 0, 0.9282]], "relaxed_in": "r²SCAN", "starting_structure": "a calculated one from the Alexandria database"}, "values": {"filled_shells": {"Zn 3d": {"electrons_per_atom": 10.0, "centre_eV": -7.67, "lower_mark_eV": -7.8, "upper_mark_eV": -7.6}, "In 5s": {"electrons_per_atom": 1.6, "centre_eV": -5.59, "lower_mark_eV": -8.1, "upper_mark_eV": -1.7}, "In 5p": {"electrons_per_atom": 3.3, "centre_eV": -2.71, "lower_mark_eV": -5.9, "upper_mark_eV": -0.6}}, "states_at_the_fermi_level_per_eV_per_atom": 0.36, "mean_states_per_eV_per_atom_in_ranges_from_the_fermi_level": {"−1.5 to 0 eV": 0.35, "−0.3 to 0 eV": 0.36, "0 to 0.3 eV": 0.37, "0 to 1.5 eV": 0.39}, "shares_at_the_fermi_level_percent": {"In 5p": 35, "In 5s": 8, "the rest": 56}, "states_at_the_fermi_level_per_eV_per_atom_of_its_element": {"Zn 3d": 0.007, "In 5s": 0.11, "In 5p": 0.49}}, "ground_state": {"method": "r²SCAN", "program": "our DFT code", "energy_above_hull_meV_per_atom": 85, "magnetic_order": "none"}, "notes_on_the_results": {"notes": ["Within 1.5 eV of the Fermi level the density of states, per eV and atom and averaged over about 0.1 eV, is highest (0.42) at the upper end of that range. Within 1.5 eV of the Fermi level it is lowest (0.29) at −0.45 eV.", "The rest of the states lies in shells that aren't named, such as most elements' outer s, or in no orbital, as between the atoms. At the Fermi level it is so large that the named shells are a poor description. Most metals' empty p shells aren't projected on, so their neighbours' counts and shares take in part of that weight."]}, "run_times": {"this_property": ["Our DFT code, r²SCAN single point with density of states (19 atoms, 5×5×5 k-mesh, 9×9×9 k-mesh for the density of states): 91 s on 16 vCPUs (Intel Xeon)."]}}